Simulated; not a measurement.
{"formula": "Mo2N", "space_group": "I4_1/amd", "property": "the bulk modulus, at the volume where the RPA's energy is least", "method": {"name": "the RPA on the bulk modulus, starting from the crystal as relaxed in r²SCAN", "program": "VASP 6.6.1; our DFT code", "by_quantity": ["bulk modulus: RPA"], "in_general": "Exact exchange plus correlation in the random-phase approximation (RPA), on r²SCAN's orbitals (usually PBEsol's with Na), at five volumes, without vibrations. The ground state's method gives the curve's shape. Against measurements listed by Goldzak et al. (2022) and Levämäki et al. (2014), it missed on average by 2% for seven simple insulators, 4% for ten nonmagnetic transition metals and 7% for five soft metals. r²SCAN missed by 3, 8 and 6%. VASP gives the exchange and correlation energies, or our DFT code for a soft metal, and the other repeats them only in a separate check. Our own scripts choose the cells, combine and extrapolate the runs, and fit the curve.", "caveats": ["The error is judged from the energies' scatter and their changes with the settings, and from the error of the volume, on which a modulus depends steeply. It leaves out the RPA's own error."]}, "notes": ["VASP calculated the energy by the RPA, with exact exchange, on r²SCAN's orbitals, at 9.79, 10.82, 11.96, 13.21 and 14.60 Å³ per atom. The cell's shape changes as it does under a slight pressure in r²SCAN. At each volume, r²SCAN relaxed the atoms.", "The error is judged from the energies' scatter and their changes with the settings, and from the error of the volume, on which a modulus depends steeply. It leaves out the RPA's own error. The calculations went as far as 64 k-points, with reduced cutoffs on the finest mesh."], "structure": {"origin_choice": 2, "cell": {"a": 4.256, "c": 7.922}, "sites": [["Mo", "8e", 0, 0.25, 0.1386], ["N", "4a", 0, 0.75, 0.125]], "relaxed_in": "r²SCAN", "starting_structure": "a measured one from the Crystallography Open Database"}, "values": {"bulk_modulus_by_the_RPA_in_GPa": 304}, "notes_on_the_results": {"notes": ["Bulk modulus by the RPA: 304 ± 19 GPa, at zero pressure and without vibrations. That is at 11.97 Å³ per atom, where its energy is least.", "From the same cells r²SCAN gives 315 GPa, at its own 11.96 Å³ per atom. The two methods' own moduli differ by no more than the error, so this doesn't settle which is the larger.", "At those volumes the RPA's energy lies 543, 122, 0, 94 and 363 meV per atom above the lowest of them, and r²SCAN's figures are 553, 128, 0, 107 and 386.", "r²SCAN's curve is scaled and tilted to fit the RPA's energies, which scatter about it by 3.5 meV per atom. The symmetry is kept, so nothing here tests whether the crystal is stable."], "on_the_method": {"uncertainty_of_the_calculation": {"bulk modulus": "18 GPa"}}}, "run_times": {"this_calculation": ["Our DFT code, r²SCAN relaxation in a fixed cell, 5 runs (6 atoms, 1,152 k-points): from 4 s (1 step) to 7 s (4 steps) on 16 vCPUs (AMD EPYC), summing to 30 s.", "Our DFT code, r²SCAN relaxation in a fixed cell, 2 runs (6 atoms, 1,152 k-points): 12 s (3 steps) and 17 s (4 steps) on 4 vCPUs (Intel Xeon)."]}}